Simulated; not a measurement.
{"formula": "Cs4P2Se6·4H2O", "space_group": "Pnnm", "property": "orbital make-up of the electronic states", "method": {"name": "r²SCAN, with Löwdin's projections of the states", "program": "our DFT code", "known_error": "In our tests on 61 crystals, our DFT code and VASP agreed within 0.05 eV on a centre and 1 point on a share nine times in ten, but another choice of orbitals often changes a share by 10 to 60% of itself, and typically moves a centre by 0.1 eV, or by 0.3 for an early metal's d and 0.7 for a metal's p."}, "notes": ["Our DFT code projects the states on free atoms' orbitals, made orthogonal by Löwdin's method, and our own script averages over energy, so counts and shares are approximate.", "A shell's centre is the mean energy of the middle 80% of its filled states, over all its element's atoms, and its marks are the means around their 10% and 90% points. Its count includes its share of the bonds, so a formally empty shell has one too.", "What a shell has below the lowest energy that is counted, as in the 2s bands of N, O and F, is left out, so its count can be short.", "Energies are from the valence-band top, and states are counted down to −12 eV, or −17 for Cs 5p. A shell may have gaps between its marks, so its centre is a mean and needn't be a level. Weight in a distant band can pull a mark far out, and the centre too.", "The shares of the highest filled and the lowest empty state are means over any states that are degenerate with them. Those within 0.3 eV can differ, since a flatter band nearby can outweigh that state.", "The empty d shell of Cs isn't projected on, so the other atoms' shares take in part of that weight.", "These states are calculated without spin–orbit coupling, which would split Cs 5p and Se 4p.", "The remaining notes are on the crystal's structure and ground state.", "The gap in r²SCAN is typically 20 to 30% too narrow, by our tests."], "caution": "Some of these results are doubtful; see the notes after them.", "structure": {"cell": {"a": 10.111, "b": 12.689, "c": 7.892}, "sites": [["Cs", "2a", 0, 0, 0], ["Cs", "2b", 0, 0, 0.5], ["Cs", "4g", 0.1137, 0.3271, 0], ["H", "8h", 0.083, 0.7527, 0.3], ["H", "8h", 0.1716, 0.8206, 0.1855], ["P", "4g", 0.3871, 0.9913, 0], ["O", "8h", 0.0909, 0.8238, 0.2544], ["Se", "4g", 0.3549, 0.8198, 0], ["Se", "8h", 0.1851, 0.5675, 0.2699]], "relaxed_in": "r²SCAN", "starting_structure": "a calculated one from the Materials Project"}, "values": {"filled_shells": {"Cs 5p": {"electrons_per_atom": 6.0, "centre_eV": -8.09, "lower_mark_eV": -8.6, "upper_mark_eV": -7.6}, "H 1s": {"electrons_per_atom": 0.4, "centre_eV": -8.21, "lower_mark_eV": -9.1, "upper_mark_eV": -4.3}, "P 3p": {"electrons_per_atom": 2.3, "centre_eV": -4.46, "lower_mark_eV": -6.7, "upper_mark_eV": -2.7}, "O 2p": {"electrons_per_atom": 5.0, "centre_eV": -5.43, "lower_mark_eV": -8.9, "upper_mark_eV": -3.2}, "Se 4p": {"electrons_per_atom": 4.6, "centre_eV": -1.58, "lower_mark_eV": -4.8, "upper_mark_eV": -0.4}}, "shares_within_0.3_eV_of_the_valence_band_top_percent": {"Se 4p": 97, "O 2p": 1, "the rest": 2}, "shares_within_0.3_eV_of_the_conduction_band_bottom_percent": {"Se 4p": 51, "P 3p": 5, "the rest": 44}, "shares_of_the_highest_filled_state_percent": {"Se 4p": 98, "the rest": 1}, "shares_of_the_lowest_empty_state_percent": {"Se 4p": 53, "P 3p": 3, "the rest": 45}}, "ground_state": {"method": "r²SCAN", "program": "our DFT code", "energy_above_hull_meV_per_atom": 0, "magnetic_order": "none"}, "notes_on_the_results": {"notes": ["The highest energy at which Cs 5p holds most of the states is −7.57 eV, and the next band begins 1.80 eV above that.", "The rest of the states lies in shells that aren't named, such as most elements' outer s, or in no orbital, as between the atoms. At the conduction-band bottom it is so large that the named shells are a poor description. Most metals' empty p shells aren't projected on, so their neighbours' counts and shares take in part of that weight."]}, "run_times": {"this_property": ["Our DFT code, r²SCAN single point with density of states (48 atoms, 36 k-points, 210-point k-mesh for the density of states): 4.5 min on 16 vCPUs (AMD EPYC)."]}}